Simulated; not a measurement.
{"material": "amorphous Sc₀.₇Ca₀.₃O₁.₃₅ on Si", "family": "amorphous insulators on silicon, germanium and other cubic channels", "design": {"channel": "Si", "host": "Sc", "guest": "Ca", "share": 0.3, "nitrogen": 0}, "what": "one periodic stack of amorphous Sc₀.₇Ca₀.₃O₁.₃₅ and Si(001), with two interfaces", "formula": "Ca15Sc36O85Si88", "method": "A stack is periodic, with two abrupt interfaces on Si(001), and has no native oxide, interlayer, hydrogen or fixed charge. The insulator has just enough extra anions to take the electrons of the faces' cut bonds. The insulator was melted and quenched between the faces by the learned potential PET-MAD, with every mass set to 25 u, under restraints that keep the channel whole, its back bonds free of anions, the anions apart and the film unpolarised. Then r²SCAN relaxed it for up to about eight steps at one k-point, with the channel's inner planes held, and lined up the two sides by the potentials at their atoms. The insulator's edges are medians over 6 cells of the glass alone, which PET-MAD quenched and r²SCAN relaxed. They are from PBE0 with 1/ε∞ of exact exchange, in one snapshot of PET-MAD's zero-point and 300 K vibrations. The channel's edges are HSE06's at r²SCAN's lattice, with the valence edge raised as spin–orbit coupling raises r²SCAN's. The code is our DFT code, but for the channel's lattice and spin–orbit shift and the glass's ε∞, which are VASP's.", "check_against_measurements": {"summary": "This method failed its check, against internal photoemission from one group on 12 channels and photoemission from seven groups on silicon. Between channels, a change in the insulator's conduction edge over the channel's valence edge was 0.68 eV off (root mean square), where 0.5 was allowed and predicting no change gives 0.70. A change of insulator was 0.69 eV off for electrons, against 0.64, and 0.87 for holes, against 0.92. Without silica, both were about twice as far off as predicting no change. Against internal photoemission, the conduction edges of insulators other than silica lay 0.5 eV too low on silicon, on average, and 0.5 eV too high on germanium. Barriers for holes were 0.7 eV too high on average, and Al₂O₃'s and HfO₂'s on silicon 0.9 to 2.3 eV too high. Nine of the alloy channels weren't compared, SiGe among them. The channel's gap, which the barrier for electrons subtracts, is unchecked, as are the density, the permittivity and the bonds.", "properties": {}}, "caveats": ["The potential feels no long-range field, and it sets where the ions near the interface end up, and so the interface's dipole. Melting eight pairs again in r²SCAN moved their mean barriers by up to 0.7 eV, and the standard errors leave that out.", "A stack has a gap if r²SCAN gives it over 0.3 eV at its one k-point. The others are averaged in, and the mean is unsound if they are the majority.", "By our own rule, a cell is partly crystallised if its cations' strongest Bragg peak is over half a perfect crystal's. Glassy ones have 0.15 to 0.4 of it, and some lie between.", "The hybrid's gaps of these glasses can miss those of real films by about 2 eV either way. Silica's is 9.9 eV against a measured 8.9 (Afanas'ev and Stesmans, 2000)."], "against_photoemission": "This very pair wasn't compared. In the check's Sc₂O₃ on Si, the insulator's conduction edge over the channel's valence edge is 0.33 eV below one group's measured value, and the barrier for holes is 0.51 eV above what follows from that group's gap of the insulator. This design may miss by another amount.", "this_stack": {"electron_barrier_ev": 1.612, "hole_barrier_ev": 3.029, "r2scan_gap_at_one_k_point_ev": 1.236}, "mean_of_all_stacks": {"electron_barrier_ev": 1.693, "hole_barrier_ev": 2.948, "percent_with_a_gap": 100.0}, "partly_crystallised": false, "strongest_bragg_peak_of_the_cations": 0.231, "mean_atom_of_the_channel_faces": {"bonds_to_insulator_anions": 2.0, "bonds_to_insulator_cations": 0.0, "bonds_along_the_face": 0.0, "share_with_under_four_bonds": 0.0}, "largest_force_left_ev_angstrom": 0.208, "quench_ps": 13.8, "structure_from_learned_potential": {"lattice_angstrom": [[10.88, 0.0, 0.0], [0.0, 10.88, 0.0], [0.0, 0.0, 32.213]], "sites_fractional": [["Si", 0.9824, 0.9771, 0.4237], ["Si", 0.2635, 0.2762, 0.4199], ["Si", 0.0242, 0.5226, 0.4202], ["Si", 0.2277, 0.7341, 0.4234], ["Si", 0.5188, 0.0225, 0.4207], ["Si", 0.7196, 0.2326, 0.4223], ["Si", 0.4802, 0.4761, 0.4259], ["Si", 0.7708, 0.7709, 0.4262], ["Si", 0.1261, 0.3811, 0.3765], ["Si", 0.3713, 0.1268, 0.3807], ["Si", 0.1219, 0.8725, 0.3801], ["Si", 0.3778, 0.6269, 0.384], ["Si", 0.6176, 0.3742, 0.38], ["Si", 0.8727, 0.1247, 0.3817], ["Si", 0.6279, 0.8748, 0.3817], ["Si", 0.8716, 0.6269, 0.3821], ["Si", 0.9981, 0.2492, 0.3382], ["Si", 0.2485, 0.9987, 0.3387], ["Si", 0.9971, 0.7483, 0.3378], ["Si", 0.256, 0.5062, 0.3374], ["Si", 0.4968, 0.2488, 0.3372], ["Si", 0.7499, 0.9997, 0.3382], ["Si", 0.5007, 0.7499, 0.3398], ["Si", 0.7491, 0.499, 0.3393], ["Si", 0.125, 0.125, 0.2955], ["Si", 0.375, 0.375, 0.2955], ["Si", 0.125, 0.625, 0.2955], ["Si", 0.375, 0.875, 0.2955], ["Si", 0.625, 0.125, 0.2955], ["Si", 0.875, 0.375, 0.2955], ["Si", 0.625, 0.625, 0.2955], ["Si", 0.875, 0.875, 0.2955], ["Si", 0.0, 0.0, 0.2533], ["Si", 0.25, 0.25, 0.2533], ["Si", 0.0, 0.5, 0.2533], ["Si", 0.25, 0.75, 0.2533], ["Si", 0.5, 0.0, 0.2533], ["Si", 0.75, 0.25, 0.2533], ["Si", 0.5, 0.5, 0.2533], ["Si", 0.75, 0.75, 0.2533], ["Si", 0.125, 0.375, 0.2111], ["Si", 0.375, 0.125, 0.2111], ["Si", 0.125, 0.875, 0.2111], ["Si", 0.375, 0.625, 0.2111], ["Si", 0.625, 0.375, 0.2111], ["Si", 0.875, 0.125, 0.2111], ["Si", 0.625, 0.875, 0.2111], ["Si", 0.875, 0.625, 0.2111], ["Si", 0.0, 0.25, 0.1689], ["Si", 0.25, 0.0, 0.1689], ["Si", 0.0, 0.75, 0.1689], ["Si", 0.25, 0.5, 0.1689], ["Si", 0.5, 0.25, 0.1689], ["Si", 0.75, 0.0, 0.1689], ["Si", 0.5, 0.75, 0.1689], ["Si", 0.75, 0.5, 0.1689], ["Si", 0.125, 0.125, 0.1267], ["Si", 0.375, 0.375, 0.1267], ["Si", 0.125, 0.625, 0.1267], ["Si", 0.375, 0.875, 0.1267], ["Si", 0.625, 0.125, 0.1267], ["Si", 0.875, 0.375, 0.1267], ["Si", 0.625, 0.625, 0.1267], ["Si", 0.875, 0.875, 0.1267], ["Si", 0.0047, 0.9956, 0.0829], ["Si", 0.2525, 0.248, 0.0827], ["Si", 0.999, 0.5032, 0.0851], ["Si", 0.2505, 0.7502, 0.0831], ["Si", 0.4998, 0.9999, 0.0825], ["Si", 0.7496, 0.2498, 0.086], ["Si", 0.4978, 0.5016, 0.0826], ["Si", 0.7501, 0.7498, 0.0824], ["Si", 0.1228, 0.3773, 0.0437], ["Si", 0.3775, 0.1259, 0.0376], ["Si", 0.1324, 0.8744, 0.0377], ["Si", 0.3715, 0.6251, 0.0385], ["Si", 0.6281, 0.3745, 0.0431], ["Si", 0.8757, 0.1254, 0.0446], ["Si", 0.6242, 0.8717, 0.0386], ["Si", 0.8808, 0.6278, 0.0403], ["Si", 0.9779, 0.2705, 0.0033], ["Si", 0.2742, 0.9829, 0.9928], ["Si", 0.0236, 0.7315, 0.9953], ["Si", 0.2262, 0.5108, 0.998], ["Si", 0.53, 0.2339, 0.9982], ["Si", 0.7373, 0.022, 0.0012], ["Si", 0.4763, 0.7685, 0.9952], ["Si", 0.7742, 0.4773, 0.0019], ["O", 0.6497, 0.7551, 0.595], ["O", 0.2908, 0.2511, 0.7813], ["O", 0.0439, 0.8063, 0.7222], ["Sc", 0.0006, 0.98, 0.7368], ["Sc", 0.2069, 0.1876, 0.6745], ["O", 0.5163, 0.7098, 0.9503], ["O", 0.5903, 0.8904, 0.7897], ["O", 0.0407, 0.7124, 0.8193], ["O", 0.7882, 0.2549, 0.8487], ["O", 0.7105, 0.6829, 0.8212], ["Sc", 0.1281, 0.492, 0.6761], ["Sc", 0.1438, 0.4284, 0.5046], ["O", 0.7214, 0.7145, 0.4693], ["O", 0.1912, 0.2494, 0.4631], ["Sc", 0.6173, 0.026, 0.5089], ["Sc", 0.4693, 0.7857, 0.5935], ["Sc", 0.1272, 0.1512, 0.9153], ["O", 0.2549, 0.16, 0.6132], ["Sc", 0.4304, 0.1614, 0.5822], ["O", 0.8988, 0.8314, 0.6089], ["O", 0.186, 0.4679, 0.803], ["O", 0.7867, 0.6181, 0.5461], ["O", 0.7862, 0.7631, 0.8919], ["O", 0.8767, 0.876, 0.4363], ["Sc", 0.5758, 0.6747, 0.6931], ["Sc", 0.6649, 0.8562, 0.8459], ["Ca", 0.9679, 0.2447, 0.4655], ["O", 0.5743, 0.1683, 0.7595], ["O", 0.8856, 0.011, 0.7821], ["O", 0.9001, 0.4975, 0.8065], ["Sc", 0.555, 0.593, 0.81], ["Sc", 0.2388, 0.9687, 0.5943], ["Sc", 0.9127, 0.9739, 0.5714], ["O", 0.9896, 0.4545, 0.4642], ["Sc", 0.7089, 0.775, 0.5324], ["Sc", 0.9106, 0.1542, 0.6637], ["O", 0.935, 0.5348, 0.8896], ["Sc", 0.421, 0.8287, 0.7807], ["O", 0.0658, 0.6659, 0.6512], ["O", 0.0254, 0.2363, 0.8165], ["O", 0.6332, 0.1254, 0.9878], ["Ca", 0.342, 0.4503, 0.7537], ["O", 0.7575, 0.239, 0.6831], ["O", 0.6302, 0.1176, 0.4396], ["Sc", 0.6621, 0.5598, 0.5934], ["O", 0.3757, 0.8739, 0.9814], ["O", 0.8343, 0.0936, 0.6099], ["Sc", 0.6653, 0.6429, 0.919], ["O", 0.3609, 0.3281, 0.5634], ["O", 0.2607, 0.4471, 0.9538], ["O", 0.8046, 0.4645, 0.6162], ["O", 0.7589, 0.7267, 0.6861], ["O", 0.7183, 0.5293, 0.9593], ["O", 0.2326, 0.6205, 0.8898], ["O", 0.5338, 0.4179, 0.8], ["Ca", 0.3988, 0.0394, 0.8696], ["O", 0.5919, 0.0015, 0.686], ["Sc", 0.3651, 0.881, 0.5092], ["O", 0.2889, 0.5263, 0.5109], ["Ca", 0.7128, 0.2697, 0.5922], ["Sc", 0.5761, 0.1813, 0.6882], ["O", 0.9763, 0.4611, 0.7113], ["Sc", 0.2064, 0.7678, 0.6941], ["O", 0.2274, 0.3482, 0.7026], ["Sc", 0.9001, 0.0974, 0.8366], ["O", 0.5889, 0.146, 0.5491], ["O", 0.9783, 0.796, 0.9533], ["O", 0.53, 0.2411, 0.6314], ["Ca", 0.7857, 0.4509, 0.6829], ["O", 0.5322, 0.571, 0.8806], ["Ca", 0.4248, 0.4257, 0.6296], ["O", 0.0961, 0.3578, 0.8853], ["O", 0.2747, 0.2015, 0.8792], ["O", 0.7658, 0.0002, 0.8668], ["O", 0.3772, 0.1252, 0.6993], ["O", 0.5377, 0.4997, 0.4713], ["O", 0.5088, 0.6494, 0.7512], ["O", 0.8743, 0.3717, 0.9875], ["Ca", 0.0633, 0.3125, 0.7507], ["O", 0.2138, 0.5999, 0.7196], ["O", 0.1141, 0.6102, 0.9798], ["Sc", 0.8891, 0.9094, 0.9139], ["Sc", 0.9313, 0.3798, 0.8503], ["Sc", 0.1991, 0.6306, 0.8297], ["Ca", 0.4065, 0.3617, 0.904], ["Sc", 0.4069, 0.9479, 0.6732], ["O", 0.7726, 0.2957, 0.4639], ["O", 0.1265, 0.6253, 0.4345], ["O", 0.0816, 0.2566, 0.5324], ["O", 0.0471, 0.2644, 0.64], ["O", 0.4345, 0.9746, 0.6098], ["O", 0.4564, 0.5881, 0.5799], ["Sc", 0.883, 0.6487, 0.8441], ["Sc", 0.6167, 0.2642, 0.8145], ["O", 0.3767, 0.6894, 0.8232], ["O", 0.3192, 0.0483, 0.5342], ["O", 0.5114, 0.2804, 0.9514], ["O", 0.2977, 0.8082, 0.5645], ["O", 0.6262, 0.4241, 0.5522], ["Sc", 0.1031, 0.5139, 0.9175], ["Sc", 0.4103, 0.7024, 0.8908], ["O", 0.3727, 0.372, 0.4326], ["O", 0.4719, 0.979, 0.4658], ["O", 0.2185, 0.9209, 0.6544], ["O", 0.5055, 0.8528, 0.8768], ["Ca", 0.2398, 0.6103, 0.5738], ["Ca", 0.9424, 0.5995, 0.5911], ["Sc", 0.3897, 0.1143, 0.7631], ["O", 0.0795, 0.4861, 0.5576], ["O", 0.4544, 0.7664, 0.6575], ["Ca", 0.6836, 0.1626, 0.911], ["O", 0.0346, 0.2147, 0.9618], ["O", 0.0054, 0.0397, 0.8857], ["O", 0.2335, 0.0351, 0.948], ["Ca", 0.7069, 0.9855, 0.7451], ["O", 0.8777, 0.9723, 0.6902], ["O", 0.3369, 0.866, 0.727], ["Ca", 0.0116, 0.6132, 0.7569], ["Sc", 0.451, 0.4596, 0.5305], ["Sc", 0.195, 0.2924, 0.8324], ["O", 0.5378, 0.8578, 0.5309], ["Sc", 0.1521, 0.3173, 0.5909], ["Ca", 0.7405, 0.4925, 0.4926], ["O", 0.7794, 0.9462, 0.5275], ["O", 0.2252, 0.4598, 0.624], ["O", 0.0374, 0.0432, 0.465], ["O", 0.7893, 0.9959, 0.9548], ["O", 0.0602, 0.1355, 0.7116], ["Ca", 0.7097, 0.9182, 0.6362], ["Sc", 0.9276, 0.7863, 0.6695], ["O", 0.3516, 0.9864, 0.8045], ["Sc", 0.1589, 0.1047, 0.5115], ["O", 0.5344, 0.199, 0.863], ["O", 0.2709, 0.802, 0.4647], ["O", 0.0855, 0.9998, 0.5579], ["O", 0.5868, 0.5198, 0.6626]]}, "structure_after_r2scan": {"lattice_angstrom": [[10.88, 0.0, 0.0], [0.0, 10.88, 0.0], [0.0, 0.0, 32.213]], "sites_fractional": [["Si", 0.9807, 0.9744, 0.4236], ["Si", 0.2659, 0.2738, 0.4209], ["Si", 0.0268, 0.5222, 0.4214], ["Si", 0.2278, 0.7334, 0.4235], ["Si", 0.5201, 0.0208, 0.4209], ["Si", 0.7227, 0.2286, 0.4217], ["Si", 0.481, 0.4729, 0.426], ["Si", 0.7714, 0.7689, 0.4248], ["Si", 0.1278, 0.3797, 0.3777], ["Si", 0.3719, 0.125, 0.3813], ["Si", 0.1222, 0.8717, 0.3805], ["Si", 0.3782, 0.6252, 0.3849], ["Si", 0.6187, 0.372, 0.3803], ["Si", 0.8732, 0.1217, 0.3808], ["Si", 0.6267, 0.8731, 0.3817], ["Si", 0.8739, 0.6244, 0.3822], ["Si", 0.999, 0.2494, 0.3383], ["Si", 0.2482, 0.9982, 0.3387], ["Si", 0.9978, 0.7481, 0.3378], ["Si", 0.2562, 0.5056, 0.3377], ["Si", 0.4965, 0.248, 0.3373], ["Si", 0.7485, 0.9979, 0.3378], ["Si", 0.4995, 0.7484, 0.3395], ["Si", 0.7492, 0.4981, 0.3391], ["Si", 0.125, 0.125, 0.2955], ["Si", 0.375, 0.375, 0.2955], ["Si", 0.125, 0.625, 0.2955], ["Si", 0.375, 0.875, 0.2955], ["Si", 0.625, 0.125, 0.2955], ["Si", 0.875, 0.375, 0.2955], ["Si", 0.625, 0.625, 0.2955], ["Si", 0.875, 0.875, 0.2955], ["Si", 0.0, 0.0, 0.2533], ["Si", 0.25, 0.25, 0.2533], ["Si", 0.0, 0.5, 0.2533], ["Si", 0.25, 0.75, 0.2533], ["Si", 0.5, 0.0, 0.2533], ["Si", 0.75, 0.25, 0.2533], ["Si", 0.5, 0.5, 0.2533], ["Si", 0.75, 0.75, 0.2533], ["Si", 0.125, 0.375, 0.2111], ["Si", 0.375, 0.125, 0.2111], ["Si", 0.125, 0.875, 0.2111], ["Si", 0.375, 0.625, 0.2111], ["Si", 0.625, 0.375, 0.2111], ["Si", 0.875, 0.125, 0.2111], ["Si", 0.625, 0.875, 0.2111], ["Si", 0.875, 0.625, 0.2111], ["Si", 0.0, 0.25, 0.1689], ["Si", 0.25, 0.0, 0.1689], ["Si", 0.0, 0.75, 0.1689], ["Si", 0.25, 0.5, 0.1689], ["Si", 0.5, 0.25, 0.1689], ["Si", 0.75, 0.0, 0.1689], ["Si", 0.5, 0.75, 0.1689], ["Si", 0.75, 0.5, 0.1689], ["Si", 0.125, 0.125, 0.1267], ["Si", 0.375, 0.375, 0.1267], ["Si", 0.125, 0.625, 0.1267], ["Si", 0.375, 0.875, 0.1267], ["Si", 0.625, 0.125, 0.1267], ["Si", 0.875, 0.375, 0.1267], ["Si", 0.625, 0.625, 0.1267], ["Si", 0.875, 0.875, 0.1267], ["Si", 0.0044, 0.9969, 0.0834], ["Si", 0.2517, 0.2478, 0.0832], ["Si", 0.9974, 0.5046, 0.0851], ["Si", 0.2504, 0.7514, 0.0833], ["Si", 0.4988, 0.001, 0.0828], ["Si", 0.7477, 0.2522, 0.0862], ["Si", 0.4987, 0.5016, 0.083], ["Si", 0.7496, 0.7496, 0.0829], ["Si", 0.1228, 0.3778, 0.0448], ["Si", 0.3759, 0.1266, 0.0378], ["Si", 0.1328, 0.8782, 0.0382], ["Si", 0.3735, 0.6262, 0.0392], ["Si", 0.6287, 0.3781, 0.0422], ["Si", 0.8753, 0.1278, 0.046], ["Si", 0.6248, 0.8735, 0.0398], ["Si", 0.8776, 0.6291, 0.0399], ["Si", 0.9769, 0.2726, 0.0051], ["Si", 0.2755, 0.9833, 0.9925], ["Si", 0.0233, 0.7353, 0.9975], ["Si", 0.2255, 0.5131, 0.0001], ["Si", 0.5287, 0.235, 0.9996], ["Si", 0.737, 0.0246, 0.0034], ["Si", 0.4789, 0.7707, 0.997], ["Si", 0.7739, 0.4796, 0.9997], ["O", 0.6592, 0.7463, 0.5916], ["O", 0.2698, 0.2532, 0.7836], ["O", 0.0423, 0.7928, 0.7249], ["Sc", 0.9933, 0.9661, 0.7386], ["Sc", 0.2073, 0.1768, 0.675], ["O", 0.5236, 0.7138, 0.9524], ["O", 0.6022, 0.8834, 0.7929], ["O", 0.0315, 0.7233, 0.8207], ["O", 0.7797, 0.2619, 0.852], ["O", 0.6838, 0.6674, 0.8412], ["Sc", 0.1251, 0.4743, 0.678], ["Sc", 0.1433, 0.4194, 0.5064], ["O", 0.7223, 0.7102, 0.4679], ["O", 0.1939, 0.2433, 0.4642], ["Sc", 0.6221, 0.0204, 0.5085], ["Sc", 0.4796, 0.779, 0.5932], ["Sc", 0.1283, 0.1605, 0.9171], ["O", 0.2541, 0.1465, 0.6143], ["Sc", 0.4301, 0.1504, 0.5829], ["O", 0.8982, 0.821, 0.6133], ["O", 0.1852, 0.4863, 0.8084], ["O", 0.7949, 0.6088, 0.5436], ["O", 0.7884, 0.7762, 0.8961], ["O", 0.8746, 0.8747, 0.437], ["Sc", 0.5782, 0.6568, 0.7008], ["Sc", 0.6588, 0.8634, 0.852], ["Ca", 0.9758, 0.2419, 0.4592], ["O", 0.5659, 0.1765, 0.7616], ["O", 0.8873, 0.0261, 0.7834], ["O", 0.8855, 0.5095, 0.8103], ["Sc", 0.5317, 0.5888, 0.8198], ["Sc", 0.2422, 0.954, 0.5944], ["Sc", 0.9113, 0.9624, 0.5749], ["O", 0.9916, 0.4528, 0.4655], ["Sc", 0.7147, 0.7695, 0.5298], ["Sc", 0.9083, 0.1428, 0.6655], ["O", 0.9326, 0.5467, 0.8919], ["Sc", 0.4289, 0.826, 0.782], ["O", 0.0584, 0.6469, 0.6542], ["O", 0.0163, 0.2528, 0.8194], ["O", 0.6315, 0.1259, 0.9901], ["Ca", 0.3381, 0.4495, 0.7557], ["O", 0.759, 0.2276, 0.6872], ["O", 0.6322, 0.1152, 0.4395], ["Sc", 0.6684, 0.5528, 0.587], ["O", 0.3744, 0.8713, 0.9815], ["O", 0.8328, 0.0843, 0.6123], ["Sc", 0.6619, 0.6428, 0.9149], ["O", 0.3636, 0.3187, 0.5652], ["O", 0.2572, 0.4516, 0.9552], ["O", 0.7937, 0.4591, 0.6179], ["O", 0.7633, 0.6914, 0.6896], ["O", 0.7188, 0.5287, 0.9562], ["O", 0.2195, 0.6377, 0.8944], ["O", 0.508, 0.413, 0.8099], ["Ca", 0.3859, 0.043, 0.8707], ["O", 0.5927, 0.0006, 0.6893], ["Sc", 0.3701, 0.8748, 0.509], ["O", 0.291, 0.515, 0.5128], ["Ca", 0.711, 0.2589, 0.5915], ["Sc", 0.5742, 0.1799, 0.6895], ["O", 0.9768, 0.4424, 0.7158], ["Sc", 0.2025, 0.7536, 0.6964], ["O", 0.2277, 0.334, 0.7048], ["Sc", 0.898, 0.1069, 0.8392], ["O", 0.588, 0.1372, 0.5493], ["O", 0.9841, 0.8005, 0.9548], ["O", 0.5318, 0.2323, 0.6317], ["Ca", 0.7837, 0.4446, 0.6859], ["O", 0.5018, 0.5681, 0.8872], ["Ca", 0.431, 0.4184, 0.6325], ["O", 0.0848, 0.3628, 0.8897], ["O", 0.2723, 0.2156, 0.8801], ["O", 0.7661, 0.0071, 0.8691], ["O", 0.3729, 0.1121, 0.7013], ["O", 0.5397, 0.497, 0.4715], ["O", 0.5061, 0.6474, 0.7597], ["O", 0.8775, 0.3747, 0.9867], ["Ca", 0.0638, 0.2862, 0.7512], ["O", 0.2135, 0.5847, 0.7202], ["O", 0.1125, 0.6124, 0.9832], ["Sc", 0.8937, 0.9168, 0.9165], ["Sc", 0.9206, 0.3889, 0.8535], ["Sc", 0.1926, 0.6507, 0.8343], ["Ca", 0.4053, 0.3718, 0.9066], ["Sc", 0.4122, 0.934, 0.6749], ["O", 0.7793, 0.2897, 0.4632], ["O", 0.127, 0.6257, 0.4363], ["O", 0.0874, 0.2493, 0.5345], ["O", 0.0475, 0.2593, 0.6424], ["O", 0.4378, 0.9652, 0.6109], ["O", 0.4659, 0.5761, 0.5817], ["Sc", 0.8776, 0.6582, 0.8477], ["Sc", 0.6083, 0.265, 0.8183], ["O", 0.37, 0.7059, 0.829], ["O", 0.3173, 0.038, 0.5356], ["O", 0.5103, 0.2791, 0.9523], ["O", 0.3066, 0.7964, 0.5646], ["O", 0.6323, 0.413, 0.5487], ["Sc", 0.0966, 0.5215, 0.921], ["Sc", 0.3987, 0.7134, 0.8983], ["O", 0.3745, 0.3687, 0.4349], ["O", 0.4754, 0.9761, 0.4664], ["O", 0.2289, 0.8915, 0.6533], ["O", 0.4993, 0.861, 0.8818], ["Ca", 0.2476, 0.5987, 0.5752], ["Ca", 0.9429, 0.5895, 0.5927], ["Sc", 0.3815, 0.1242, 0.7648], ["O", 0.0834, 0.4779, 0.5605], ["O", 0.4965, 0.7671, 0.6581], ["Ca", 0.6766, 0.1585, 0.9134], ["O", 0.037, 0.208, 0.9656], ["O", 0.0072, 0.05, 0.887], ["O", 0.2389, 0.0363, 0.947], ["Ca", 0.7033, 0.0016, 0.7496], ["O", 0.8693, 0.957, 0.6935], ["O", 0.3431, 0.842, 0.7267], ["Ca", 0.0161, 0.5947, 0.7615], ["Sc", 0.4539, 0.4457, 0.5302], ["Sc", 0.1863, 0.3109, 0.8358], ["O", 0.5433, 0.8526, 0.5308], ["Sc", 0.1561, 0.3084, 0.5925], ["Ca", 0.7454, 0.4868, 0.489], ["O", 0.7832, 0.9404, 0.5293], ["O", 0.231, 0.4494, 0.6266], ["O", 0.0347, 0.0398, 0.4655], ["O", 0.7904, 0.0003, 0.957], ["O", 0.0634, 0.1131, 0.7111], ["Ca", 0.7031, 0.897, 0.6413], ["Sc", 0.9245, 0.7666, 0.6729], ["O", 0.3575, 0.9883, 0.8031], ["Sc", 0.1548, 0.0944, 0.5128], ["O", 0.5316, 0.186, 0.8643], ["O", 0.2698, 0.8028, 0.465], ["O", 0.0845, 0.9881, 0.5601], ["O", 0.5699, 0.4907, 0.6798]]}, "definitions": "The barrier for holes is the channel's valence edge less the insulator's, and that for electrons is the insulator's conduction edge less the channel's. By our own rule, the glass's valence edge passes over one filled level for every 20 anions, which in oxides usually puts it 0.2 to 0.7 eV under the highest, and with nitrogen can put it further. Its conduction edge passes over up to as many empty levels that are spread over fewer than ten atoms.", "run_times": ["r²SCAN and HSE06 on the channel's crystal in our DFT code (8 atoms): 26 s on 16 vCPUs (Intel Xeon).", "melt, quench and vibrations of the glass with PET-MAD, 6 runs (108 atoms): 1,575 to 2,418 s each on 4 vCPUs (AMD EPYC, Intel Xeon).", "r²SCAN relaxation of the glass in our DFT code, 6 runs (108 atoms): 128 to 762 s each on 16 vCPUs (AMD EPYC, Intel Xeon).", "levels of the glass in our DFT code, once with HSE06 and twice with dielectric-dependent PBE0, 6 runs (108 atoms): 433 to 566 s each on 16 vCPUs (AMD EPYC, Intel Xeon).", "melt and quench of the insulator on the channel with PET-MAD, 10 runs (224 atoms): 465 to 1,278 s each on 16 vCPUs (AMD EPYC, Intel Xeon).", "r²SCAN relaxation of the stack in our DFT code, 10 runs (224 atoms): 118 to 238 s each on 16 vCPUs (AMD EPYC, Intel Xeon)."]}